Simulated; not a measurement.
{"formula": "Ba3BiN", "space_group": "Pm-3m", "property": "refractive index and optical absorption", "method": {"name": "r²SCAN with spin–orbit coupling, by independent particles, with the shift that would give HSE06's gap without the coupling, and without excitons, local fields or phonons", "program": "dft"}, "notes": ["Optical spectrum by independent particles, in the DFT code with r²SCAN and spin–orbit coupling, on the structure that r²SCAN+rVV10 relaxed, without excitons, local fields or phonons. Each transition is smeared by 0.1 eV, which limits how well an onset is placed.", "The remaining notes are on the crystal's structure and ground state.", "Without spin–orbit coupling, the gap in r²SCAN+rVV10 of a compound of Pb, Bi or Po can be far wider than the real one, as it is in PbTe and Bi₂Te₃."], "caution": "Some of these results are doubtful; see the notes after them.", "structure": {"cell": {"a": 5.511}, "sites": [["Ba", "3c", 0, 0.5, 0.5], ["Bi", "1a", 0, 0, 0], ["N", "1b", 0.5, 0.5, 0.5]], "relaxed_in": "r²SCAN+rVV10", "starting_structure": "a calculated one from the Materials Project"}, "values": {"refractive_index_at_589_nm": null, "onset_of_direct_absorption_at_1_per_μm_eV": null}, "ground_state": {"method": "r²SCAN+rVV10", "program": "dft", "energy_above_hull_meV_per_atom": 62, "magnetic_order": "none"}, "notes_on_the_results": {"notes": ["Since the unshifted direct gap with the coupling is so narrow, none of the figures in these notes is given as a value.", "Every transition is moved up by 0.41 eV, which without the coupling would make the least direct gap 0.51 eV, as in HSE06. The coupling narrows r²SCAN's least direct gap by 0.03 eV, to 0.07 eV, which the shift makes 0.48 eV. The band gap is taken as 0.48 eV too, since the change in r²SCAN's would leave the one in HSE06 at 0.49 eV, above that direct gap.", "Averaged over polarisations, absorption reaches 1 per μm (10⁴ cm⁻¹) at 0.77 eV, which is 0.29 eV above the band gap of 0.48 eV, and 10 per μm at 1.42 eV. At 589 nm (2.10 eV) it is 22 per μm.", "Up to 7 eV, the mean ε₂, smoothed by 0.1 eV, has a peak of 11 at 3.6 eV.", "With the ions held, the mean permittivity is 10.29 in the static limit, for a long-wave index of 3.21. At 589 nm the refractive index is 3.09. That photon's energy lies above the direct gap, so the index there is the real part of a complex one, and can change fast with the wavelength. The index doesn't rise from 656 nm to 486, where it is 3.24 and 2.97, so it has no Abbe number.", "Sunlight (AM1.5G) offers 66.8 mA/cm² above the band gap of 0.48 eV, of which a film 500 nm thick on a mirror, with no reflection at its front, absorbs 60.6. With only the radiative loss of a perfect absorber with that gap, the film's efficiency would be 12.3%.", "Without the coupling, by the same functional and shift, absorption would reach 1 per μm at 1.10 eV, which is 0.59 eV above its band gap of 0.51 eV; at 589 nm the absorption would be 19 per μm and the index 3.29; the film's efficiency would be 11.2%.", "The shift exceeds the unshifted direct gap with the coupling, so the strength of the absorption near the edge is uncertain. With the coupling the unshifted direct gap is under 0.15 eV. In this sum one k-point at so narrow a gap stands for its whole cell of the mesh, or is missed, so the absorption near the edge and the permittivity can be out several times over.", "The remaining notes are on the crystal's structure and ground state.", "The crystal lies 62 meV per atom above another structure of this formula, one from the Materials Project in space group P6_3/mmc."], "on_the_method": {"known_error": "Our tests don't cover a spectrum that fails its checks."}}, "run_times": {"this_property": ["r²SCAN single point, 2 runs (5 atoms): 5 s (54 k-points) and 5 s (256 k-points) on 4 vCPUs (AMD EPYC).", "r²SCAN single point with band energies, 3 runs (5 atoms, 128 k-points): from 5 s (bands at 2 k-points) to 12 s (bands at 48 k-points) on 4 vCPUs (AMD EPYC), summing to 24 s.", "HSE06 single point with band energies, 2 runs (5 atoms, 5×5×5 k-mesh): 11 s (bands at 1 k-point) and 15 s (bands at 3 k-points) on 16 vCPUs (AMD EPYC).", "r²SCAN+SOC single point with band energies (5 atoms, 5×5×5 k-mesh, with a search for the band edges over many further k-points): 6 s on 16 vCPUs (AMD EPYC).", "r²SCAN+SOC ground state and band symmetries (5 atoms, 6×6×6 k-mesh): 17 s on 16 vCPUs (AMD EPYC).", "r²SCAN+SOC single point with independent-particle optics (5 atoms, 256 k-points, 32,000-point k-mesh for the optics, 140 bands): 4.0 min on 16 vCPUs (AMD EPYC).", "r²SCAN single point with independent-particle optics (5 atoms, 256 k-points, 32,000-point k-mesh for the optics, 70 bands): 32 s on 16 vCPUs (AMD EPYC).", "r²SCAN single point with independent-particle optics (5 atoms, 256 k-points, 70 bands, k·p interpolation between the k-points): 25 s on 4 vCPUs (AMD EPYC).", "Together these used 90 vCPU-minutes."]}}